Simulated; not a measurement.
{"formula": "H2TeO4", "space_group": "P2_1/c", "property": "electric field gradients and quadrupole couplings", "method": {"name": "r²SCAN+rVV10", "program": "dft", "known_error": "In our tests on 74 crystals, 83 quadrupole couplings of various elements lay typically 10% from the measured ones, and within 25% four times in five, though small ones can be far off."}, "notes": ["The gradients are for atoms at rest. Vzz is the tensor's principal value of largest size. A coupling is the size of eQVzz/h, for the isotope's tabulated quadrupole moment Q (Stone, IAEA, INDC(NDS)-0833, 2021). A site's number counts its element's sites in the structure's order.", "Spin–orbit coupling is left out, which can move the gradients at and beside Te. In our tests it moved some heavy elements' by next to nothing, and Bi's in Bi₂Se₃ by over half.", "Our tests had no ²H. Where water or a CH₃, NH₃ or NH₄ group turns, a measured coupling is an average, and can be far smaller.", "The remaining notes are on the crystal's structure and ground state.", "The gap in r²SCAN+rVV10 is typically 20 to 30% too narrow, by our tests."], "values": {"sites": {"H": {"Vzz_1e21_V_per_m2": 3.59, "asymmetry": 0.11, "isotope": "2H", "quadrupole_coupling_size_MHz": 0.248, "highest_NQR_line_MHz": 0.193}, "Te": {"Vzz_1e21_V_per_m2": -10.9, "asymmetry": 0.25}, "O1": {"Vzz_1e21_V_per_m2": 15.1, "asymmetry": 0.55, "Vzz_axis": "at 23° to its shortest bond (to Te)", "isotope": "17O", "quadrupole_coupling_size_MHz": 9.37, "highest_NQR_line_MHz": 2.67}, "O2": {"Vzz_1e21_V_per_m2": -14.1, "asymmetry": 0.79, "Vzz_axis": "at 88° to the line to its nearest atom, an H", "isotope": "17O", "quadrupole_coupling_size_MHz": 8.73, "highest_NQR_line_MHz": 2.39}}}, "structure": {"cell": {"a": 5.842, "b": 4.847, "c": 5.222, "beta": 116.84}, "sites": [["H", "4e", 0.3984, 0.2407, 0.3054], ["Te", "2a", 0, 0, 0], ["O", "4e", 0.1131, 0.6846, 0.8624], ["O", "4e", 0.3419, 0.1346, 0.1273]], "relaxed_in": "r²SCAN+rVV10", "starting_structure": "a calculated one from the Open Quantum Materials Database"}, "ground_state": {"method": "r²SCAN+rVV10", "program": "dft", "energy_above_hull_meV_per_atom": 0, "magnetic_order": "none"}, "notes_on_the_results": {"notes": ["By Löwdin's projections, O1's p orbital along the axis of Vzz holds 1.44 electrons, and the two across it 1.82 each on average; O2's p orbital along the axis of Vzz holds 1.91 electrons, and the two across it 1.56 each on average. These counts move charge from anions to cations, so they compare only between sites with like neighbours, and to about 0.03 electron. In our tests such counts followed large changes of a gradient, but not always those of about 10%."]}, "run_times": {"this_property": ["r²SCAN+rVV10 single point with electric field gradients (14 atoms, 308 k-points): 9 s on 16 vCPUs (Intel Xeon).", "r²SCAN+rVV10 single point (14 atoms, 308 k-points): 4 s on 16 vCPUs (AMD EPYC).", "Together these used 3.5 vCPU-minutes."]}}